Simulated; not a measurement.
{"formula": "CuMnO2", "space_group": "C2/m", "property": "the elastic constants, and the bulk, shear and Young's moduli, in a hybrid", "method": {"name": "small strains in a hybrid, starting from the crystal as relaxed in PBE0", "program": "dft", "run_in": "PBE0", "as_run": ["The DFT code strained the relaxed crystal in PBE0. Its stresses aren't corrected for its coarse k-mesh, since r²SCAN may not hold this insulator's state."], "by_quantity": ["bulk modulus: PBE0, Hill's mean"], "in_general": "The crystal is strained slightly along each independent direction, in the hybrid that relaxed it and its own magnetic order. Each cell's atoms are relaxed on a coarse k-mesh, and r²SCAN's change of stress on a fine one corrects for that, except in a magnetic or correlated insulator, or where a strain nearly closes r²SCAN's gap. The moduli are Hill's means at 0 K. The DFT code relaxes the crystal and each strained cell's atoms, and gives the stresses. Our own scripts combine them and fit the constants."}, "notes": ["The DFT code strained the relaxed crystal in PBE0. Its stresses aren't corrected for its coarse k-mesh, since r²SCAN may not hold this insulator's state."], "caution": "Some of these results are doubtful; see the notes after them.", "values": {"bulk_modulus_in_GPa": 122, "shear_modulus_in_GPa": 46, "Young's_modulus_in_GPa": 122}, "structure": {"cell": {"a": 5.679, "b": 2.874, "c": 5.876, "beta": 104.11}, "sites": [["Cu", "2a", 0, 0, 0], ["Mn", "2d", 0, 0.5, 0.5], ["O", "4i", 0.0898, 0, 0.3224]], "relaxed_in": "PBE0", "starting_structure": "a calculated one from the Materials Project"}, "notes_on_the_results": {"notes": ["Elastic constants in GPa (atoms relaxed under strains of about 1%, x along a and y in the plane of a and b, averaged over magnetic domains): C₁₁ = 119, C₁₂ = 53.9, C₁₃ = 73.3, C₂₂ = 294, C₂₃ = 103, C₃₃ = 387, C₄₄ = 28.0, C₅₅ = 17.1, C₆₆ = 48.7, C₁₅ = −0.2, C₂₅ = −0.5, C₃₅ = −0.9, C₄₆ = −2.9.", "A polycrystal, by Hill's mean: bulk modulus 122 GPa, shear modulus 46.0 GPa, Young's modulus 122 GPa, Poisson's ratio 0.33. The crystal is so anisotropic that the mean is only a rough guide, since Reuss's and Voigt's bounds put the bulk modulus between 103 and 140 GPa and the shear modulus between 35.1 and 56.8 GPa."]}, "run_times": {"this_calculation": ["PBE0 relaxation in a fixed cell for the elastic constants, 13 runs (8 atoms, 63 k-points, spin-polarised): from 17 s (1 step) to 80 s (5 steps) on 16 vCPUs, summing to 11 min."]}}